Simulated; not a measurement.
{"film": "amorphous SiOₓ with x = 1.75", "gas": "H₂O", "bond": "Si–Si", "reaction": "Si–Si + H₂O → Si–OH + H–Si", "method": "Plane-wave PAW DFT in VASP 6.6.1, at Γ, in fixed periodic cells with one molecule and no spin. The learned potential PET-MAD, with D3(BJ), proposed paths from each bond's roomiest sides, chose the bonds that DFT repeats, and chose the optimiser's steps. r²SCAN+rVV10 converged every minimum and saddle on its own forces at 400 eV, and relaxed down both sides of each saddle. Vibrations, and the energies that an outcome or a doubt quotes, are also at those settings. The other energies are single points at those structures, at 600 eV and with harder PAW datasets for most non-metals, in r²SCAN+rVV10, r²SCAN, rev-vdW-DF2 and PBE0-D3(BJ), of which the last three may prefer other structures. The top and the products were also tried as a triplet and with opposed spins, in r²SCAN+rVV10.", "cells": "The film is modelled by 5 periodic cells, with no surface, which were chosen from 12 for a low energy and a wide gap. Each was built from chosen groups, with no dangling bond, by Wooten, Winer and Weaire's bond switching on our own rough springs, at a chosen 2.2 g/cm³, so its chemistry is assumed, and a deposited film has more defects. The learned potential PET-MAD-S 1.6 then relaxed each, with or without a brief anneal, and kept whichever of 30 or more local disturbances lowered it, and r²SCAN+rVV10 relaxed it to zero stress. This record uses 3 of them, with their atoms relaxed again in VASP.", "atoms_in_a_cell": {"Si": 40, "O": 70}, "check_against_measurements": "These reactions missed our check against the literature, which is thin, and covers only H₂O and H₂ at Si–O, Ge–O, Si–Si and Si–N. With zero-point energies, r²SCAN+rVV10's lowest energies of reaction were 0.5 to 1.6 eV under four measured enthalpies, in silica, a sodium silicate and amorphous silicon, with one sign right. That mean error of 1.1 eV, or 530% of their size, misses both our first mark of 35% and the looser 0.3 eV that replaced it. Looking afterwards, we found each measured value between our lowest and typical ones, so these quickly made cells' most strained bonds are probably weaker than those that such measurements see. Only two of three measured orders were right, as H₂ came out harder to free from silicon than from its nitride. Two barriers met their mark of 25% on average, which says little: H₂'s release from silicon was 36% too high, and SiO₂'s typical barrier for H₂O matched a value that a model only extrapolates from the growth of cracks.", "known_errors": "In 14 such reactions of small molecules, all four functionals put the top too low against CCSD(T), by 0.16 to 0.23 eV on average (12 to 18%). So their agreement doesn't bound the error, and a rate may be 10³ to 10⁴ times too high at 25 °C, though tunnelling would raise the true one. Their energies of reaction were 0.03 to 0.05 eV off (4 to 8%). At 26 bonds in films, none of them a sulphide or selenide, our second DFT code agreed in r²SCAN+rVV10 to about 0.01 eV (1 to 2%). So did a 2×2×2 mesh, but for In₂O₃ and silicon's Si–Si, where it was 0.05 to 0.08 eV higher (3 to 13%). The search can miss the molecule's lowest pose near a bond, which leaves a barrier too low. The rest is by the learned potential. In a cell twice as wide, tops moved by 0.05 eV on average (3%) and products by 0.08 eV (13%), mostly down. The choice of random bonds leaves a typical value unsure by about 0.2 eV (11% of a top, and 27% of an energy of reaction), and a lowest value depends on these cells' few most strained bonds. In eight cases of silicon's compounds with no metal, a search with twice the effort moved no lowest or median top or energy of reaction by over 0.07 eV (7% of their mean size).", "definitions": "The molecule H–Y splits across one of the film's bonds M–X, to give M–Y and X–H. Here M is Si, X is Si, and Y is the molecule's O. Energies over the free gas include the strain of making room in a cell of fixed volume, which a surface would spare, and which can outweigh the bonds' own energies in a dense film or for a large molecule. The molecule reacts alone, inside the film. A second molecule, a surface, a charge or a radical can lower the barrier greatly. Other reactions, as where H goes to an atom that isn't bonded to M, weren't searched, and may be easier or end lower. These products too may lie lower once they have moved further apart. The top is the path's highest saddle, and the barrier counts from the lowest minimum found before it, which is usually the intact molecule near the bond or bound to M. Its way through the film to that minimum isn't included, and may be the slower step. The potential also proposed other forms of the molecule and of the products near the path's two ends, and the ways between those and the path weren't followed. The energy of reaction is that of the products' lowest form found. Where the film relaxed lower once the gas was taken away, energies count from that. Rates are for one bond, by harmonic transition-state theory, with no tunnelling or back reaction. Only the molecule, M, X and X's own H vibrate, none more softly than 60 cm⁻¹. A prefactor goes with the barrier as given, and so holds the zero-point term. The rate at 1 bar is the rate once there times the chance that a molecule is there, in equilibrium with an ideal gas, and free energies have each gas at 1 bar. The film needn't last at these temperatures.", "search": "The cells have 60 such bonds, counting each from both ends. The potential searched 24 at random, and 24 more whose tops or products were their cell's lowest in a quicker look at the rest. At the random ones it found products that didn't last at 20 and a saddle at 4. Those counts aren't DFT's.", "summary_eV": {"the lowest top over the free gas": {"r²SCAN+rVV10": 1.52, "r²SCAN": 1.72, "rev-vdW-DF2": 1.57, "PBE0-D3(BJ)": 1.74}, "the barrier at the bond with the lowest top": {"r²SCAN+rVV10": 2.05, "r²SCAN": 2.05, "rev-vdW-DF2": 1.99, "PBE0-D3(BJ)": 2.16}, "the lowest energy of reaction": {"r²SCAN+rVV10": -0.73, "r²SCAN": -0.56, "rev-vdW-DF2": -0.35, "PBE0-D3(BJ)": -0.59}, "a typical top over the free gas": {"r²SCAN+rVV10": 1.65, "r²SCAN": 1.85, "rev-vdW-DF2": 1.72, "PBE0-D3(BJ)": 1.87, "note": "It's over 3 bonds. The potential found a path of this reaction's own at only 4 of 24 random bonds."}, "a typical barrier": {"r²SCAN+rVV10": 1.97, "r²SCAN": 1.97, "rev-vdW-DF2": 1.92, "PBE0-D3(BJ)": 2.09, "note": "It's over 3 bonds. The potential found a path of this reaction's own at only 4 of 24 random bonds."}, "a typical energy of reaction": {"r²SCAN+rVV10": -0.36, "r²SCAN": -0.17, "rev-vdW-DF2": -0.1, "PBE0-D3(BJ)": -0.17, "note": "It's over 3 bonds. The potential found a path of this reaction's own at only 4 of 24 random bonds."}}, "methods_agree_on": {"the sign of the lowest energy of reaction": true, "the sign of a typical energy of reaction": true, "the order of the bonds' tops": true, "the order of their energies of reaction": true}, "bonds": [{"cell": 1, "atoms_M_and_X": [6, 32], "chosen_for": "a low top and being typical", "outcome": "The path has one saddle.", "over_the_free_gas_and_the_bare_film_eV": {"before the top": {"r²SCAN+rVV10": 0.18, "r²SCAN": 0.41, "rev-vdW-DF2": 0.36, "PBE0-D3(BJ)": 0.3}, "top": {"r²SCAN+rVV10": 1.65, "r²SCAN": 1.87, "rev-vdW-DF2": 1.78, "PBE0-D3(BJ)": 1.88}, "products": {"r²SCAN+rVV10": 0.12, "r²SCAN": 0.33, "rev-vdW-DF2": 0.29, "PBE0-D3(BJ)": 0.34}}, "barrier_eV": {"r²SCAN+rVV10": 1.47, "r²SCAN": 1.46, "rev-vdW-DF2": 1.42, "PBE0-D3(BJ)": 1.58}, "r²SCAN+rVV10": {"zero-point_energies_to_add_eV": {"before the top": 0.13, "top": -0.02, "products": 0.1}, "top's_imaginary_wavenumber_with_the_rest_of_the_film_held_per_cm": 1087, "bare_film": {"M's_neighbours_Å": "O 1.62, O 1.62, O 1.63, Si 2.29", "X's_neighbours_Å": "O 1.61, O 1.62, O 1.63, Si 2.29", "angles_at_X_from_M_degrees": [100, 109, 120], "distances_Å": {"M–X": 2.29}, "Bader_charges": {"M": 2.51, "X": 2.43}, "gap_at_Γ_eV": {"r²SCAN+rVV10": 5.02, "PBE0-D3(BJ)": 6.75}}, "before the top": {"distances_Å": {"M–X": 2.29, "M–Y": 2.39, "Y–H": 0.97, "X–H": 2.63}, "Bader_charges": {"M": 2.7, "X": 2.23, "Y": -1.29, "H": 0.65}, "Y's_neighbours_Å": "H 0.97, H 0.97", "gap_at_Γ_eV": {"r²SCAN+rVV10": 4.97, "PBE0-D3(BJ)": 6.71}}, "top": {"distances_Å": {"M–X": 2.56, "M–Y": 1.93, "Y–H": 1.28, "X–H": 1.75}, "Bader_charges": {"M": 3.13, "X": 2.71, "Y": -1.31, "H": -0.27}, "other_bonds_changed": {"made": {"Si(M)–H(H)": 1}}, "gap_at_Γ_eV": {"r²SCAN+rVV10": 4.95, "PBE0-D3(BJ)": 6.68}}, "products": {"distances_Å": {"M–X": 3.02, "M–Y": 1.66, "Y–H": 2.23, "X–H": 1.46}, "Bader_charges": {"M": 3.25, "X": 3.14, "Y": -1.46, "H": -0.69}, "Y's_neighbours_Å": "H 0.97, Si 1.66", "gap_at_Γ_eV": {"r²SCAN+rVV10": 4.99, "PBE0-D3(BJ)": 6.72}}, "atoms_about_M_at_the_top_Å": "Si(M) 0.00 0.00 0.00; O -0.09 1.44 0.75; O 0.40 -0.93 1.29; O -1.21 -0.94 -0.60; H(H) 1.07 0.31 -1.27; O(Y) 0.02 0.89 -1.71; H 0.19 1.85 -1.70; Si(X) 2.47 -0.45 -0.54; Si -2.24 -0.69 -1.83; O 3.01 -0.35 0.96; O -2.78 0.82 -1.75; O 2.57 -1.93 -1.20; O 0.78 -1.59 -3.13; O 3.34 0.55 -1.44; O -1.66 -0.96 -3.35; Si 2.10 -2.40 -2.68; O 0.25 0.62 -4.46; O 0.72 2.99 -3.38; Si -0.25 2.15 -4.38", "rates": {"25 °C": {"log10_prefactor_per_s": 15.1, "log10_rate_once_there_per_s": -9.7, "log10_rate_at_1_bar_per_s": -22.6, "its_range_over_the_methods": [-26.5, -22.6], "free_energy_of_reaction_eV": 0.67}, "400 °C": {"log10_prefactor_per_s": 13.9, "log10_rate_once_there_per_s": 2.9, "log10_rate_at_1_bar_per_s": -7.4, "its_range_over_the_methods": [-9.1, -7.4], "free_energy_of_reaction_eV": 1.33}, "900 °C": {"log10_prefactor_per_s": 13.5, "log10_rate_once_there_per_s": 7.2, "log10_rate_at_1_bar_per_s": -2.1, "its_range_over_the_methods": [-3.0, -2.1], "free_energy_of_reaction_eV": 2.16}}}}, {"cell": 1, "atoms_M_and_X": [40, 30], "chosen_for": "a low top and being typical", "outcome": "The path has one saddle. The products' lowest form is 0.28 eV under the path's own end.", "over_the_free_gas_and_the_bare_film_eV": {"before the top": {"r²SCAN+rVV10": -0.52, "r²SCAN": -0.33, "rev-vdW-DF2": -0.43, "PBE0-D3(BJ)": -0.42}, "top": {"r²SCAN+rVV10": 1.52, "r²SCAN": 1.72, "rev-vdW-DF2": 1.57, "PBE0-D3(BJ)": 1.74}, "products": {"r²SCAN+rVV10": -0.48, "r²SCAN": -0.28, "rev-vdW-DF2": -0.26, "PBE0-D3(BJ)": -0.27}}, "barrier_eV": {"r²SCAN+rVV10": 2.05, "r²SCAN": 2.05, "rev-vdW-DF2": 1.99, "PBE0-D3(BJ)": 2.16}, "r²SCAN+rVV10": {"zero-point_energies_to_add_eV": {"before the top": 0.08, "top": -0.03, "products": 0.1}, "top's_imaginary_wavenumber_with_the_rest_of_the_film_held_per_cm": 1131, "bare_film": {"M's_neighbours_Å": "O 1.62, O 1.62, O 1.64, Si 2.32", "X's_neighbours_Å": "O 1.62, O 1.63, O 1.64, Si 2.32", "angles_at_X_from_M_degrees": [103, 111, 119], "distances_Å": {"M–X": 2.32}, "Bader_charges": {"M": 2.58, "X": 2.35}, "gap_at_Γ_eV": {"r²SCAN+rVV10": 5.02, "PBE0-D3(BJ)": 6.75}}, "before the top": {"distances_Å": {"M–X": 2.3, "M–Y": 2.8, "Y–H": 0.97, "X–H": 2.85}, "Bader_charges": {"M": 2.66, "X": 2.27, "Y": -1.26, "H": 0.64}, "Y's_neighbours_Å": "H 0.97, H 0.97", "gap_at_Γ_eV": {"r²SCAN+rVV10": 4.99, "PBE0-D3(BJ)": 6.72}}, "top": {"distances_Å": {"M–X": 2.64, "M–Y": 1.84, "Y–H": 1.31, "X–H": 1.72}, "Bader_charges": {"M": 3.16, "X": 2.69, "Y": -1.32, "H": -0.27}, "other_bonds_changed": {"made": {"Si(M)–H(H)": 1}}, "gap_at_Γ_eV": {"r²SCAN+rVV10": 5.02, "PBE0-D3(BJ)": 6.73}}, "products": {"distances_Å": {"M–X": 2.84, "M–Y": 1.67, "Y–H": 2.16, "X–H": 1.49}, "Bader_charges": {"M": 3.26, "X": 3.16, "Y": -1.51, "H": -0.66}, "Y's_neighbours_Å": "H 0.99, Si 1.67, Si 1.96", "other_bonds_changed": {"made": {"Si(X)–O(Y)": 1}}, "gap_at_Γ_eV": {"r²SCAN+rVV10": 5.11, "PBE0-D3(BJ)": 6.82}}, "atoms_about_M_at_the_top_Å": "Si(M) 0.00 0.00 0.00; O 1.36 0.06 0.87; O -1.33 -0.55 0.75; H(H) 0.32 -0.71 -1.51; O -0.49 1.63 -0.13; O(Y) 0.43 -1.68 -0.63; H 1.36 -1.95 -0.52; Si(X) -0.05 0.59 -2.57; O 0.48 2.12 -2.72; O -2.41 -2.39 -0.85; O -1.58 0.50 -3.11; O 0.86 -0.36 -3.54", "rates": {"25 °C": {"log10_prefactor_per_s": 13.5, "log10_rate_once_there_per_s": -21.0, "log10_rate_at_1_bar_per_s": -21.1, "its_range_over_the_methods": [-24.0, -21.0], "free_energy_of_reaction_eV": 0.09}, "400 °C": {"log10_prefactor_per_s": 12.3, "log10_rate_once_there_per_s": -3.0, "log10_rate_at_1_bar_per_s": -6.3, "its_range_over_the_methods": [-8.0, -6.3], "free_energy_of_reaction_eV": 0.76}, "900 °C": {"log10_prefactor_per_s": 12.0, "log10_rate_once_there_per_s": 3.2, "log10_rate_at_1_bar_per_s": -1.4, "its_range_over_the_methods": [-2.3, -1.4], "free_energy_of_reaction_eV": 1.63}}}}, {"cell": 2, "atoms_M_and_X": [10, 22], "chosen_for": "low products and being typical", "outcome": "The path has one saddle. The products' lowest form is 0.77 eV under the path's own end.", "over_the_free_gas_and_the_bare_film_eV": {"before the top": {"r²SCAN+rVV10": -0.63, "r²SCAN": -0.42, "rev-vdW-DF2": -0.53, "PBE0-D3(BJ)": -0.53}, "top": {"r²SCAN+rVV10": 1.77, "r²SCAN": 1.97, "rev-vdW-DF2": 1.82, "PBE0-D3(BJ)": 1.99}, "products": {"r²SCAN+rVV10": -0.73, "r²SCAN": -0.56, "rev-vdW-DF2": -0.35, "PBE0-D3(BJ)": -0.59}}, "barrier_eV": {"r²SCAN+rVV10": 2.4, "r²SCAN": 2.39, "rev-vdW-DF2": 2.36, "PBE0-D3(BJ)": 2.52}, "r²SCAN+rVV10": {"zero-point_energies_to_add_eV": {"before the top": 0.08, "top": -0.02, "products": 0.09}, "top's_imaginary_wavenumber_with_the_rest_of_the_film_held_per_cm": 1200, "bare_film": {"M's_neighbours_Å": "O 1.63, O 1.64, O 1.64, Si 2.35", "X's_neighbours_Å": "O 1.62, O 1.63, O 1.63, Si 2.35", "angles_at_X_from_M_degrees": [102, 103, 132], "distances_Å": {"M–X": 2.35}, "Bader_charges": {"M": 2.55, "X": 2.36}, "gap_at_Γ_eV": {"r²SCAN+rVV10": 4.66, "PBE0-D3(BJ)": 6.37}}, "before the top": {"distances_Å": {"M–X": 2.34, "M–Y": 3.33, "Y–H": 0.97, "X–H": 3.36}, "Bader_charges": {"M": 2.48, "X": 2.43, "Y": -1.24, "H": 0.62}, "Y's_neighbours_Å": "H 0.97, H 0.97", "gap_at_Γ_eV": {"r²SCAN+rVV10": 4.66, "PBE0-D3(BJ)": 6.37}}, "top": {"distances_Å": {"M–X": 2.64, "M–Y": 1.93, "Y–H": 1.29, "X–H": 1.72}, "Bader_charges": {"M": 3.08, "X": 2.7, "Y": -1.29, "H": -0.25}, "other_bonds_changed": {"made": {"Si(M)–H(H)": 1}}, "gap_at_Γ_eV": {"r²SCAN+rVV10": 4.71, "PBE0-D3(BJ)": 6.42}}, "products": {"distances_Å": {"M–X": 3.77, "M–Y": 1.63, "Y–H": 4.03, "X–H": 1.46}, "Bader_charges": {"M": 3.25, "X": 3.13, "Y": -1.47, "H": -0.66}, "Y's_neighbours_Å": "H 0.97, Si 1.63", "gap_at_Γ_eV": {"r²SCAN+rVV10": 4.72, "PBE0-D3(BJ)": 6.44}}, "atoms_about_M_at_the_top_Å": "Si(M) 0.00 0.00 0.00; O 0.47 -0.48 1.49; O 0.95 0.17 -1.33; O -0.26 1.62 0.35; H(H) -1.17 -0.94 -0.85; O(Y) -0.25 -1.83 -0.59; H 0.33 -2.14 -1.30; Si(X) -2.62 -0.26 -0.22; Si 0.50 0.85 -2.72; O -1.13 0.90 -2.78; O -2.71 -1.44 0.89; O -3.16 1.17 0.24; O -0.62 -2.83 1.90; Si -2.10 -2.90 1.26; O -3.57 -0.67 -1.46; O -2.08 -4.02 0.09; Si -5.16 -0.89 -1.68", "rates": {"25 °C": {"log10_prefactor_per_s": 13.4, "log10_rate_once_there_per_s": -27.1, "log10_rate_at_1_bar_per_s": -27.1, "its_range_over_the_methods": [-29.2, -26.4], "free_energy_of_reaction_eV": -0.19}, "400 °C": {"log10_prefactor_per_s": 12.3, "log10_rate_once_there_per_s": -5.7, "log10_rate_at_1_bar_per_s": -8.2, "its_range_over_the_methods": [-9.8, -8.2], "free_energy_of_reaction_eV": 0.47}, "900 °C": {"log10_prefactor_per_s": 11.9, "log10_rate_once_there_per_s": 1.6, "log10_rate_at_1_bar_per_s": -2.5, "its_range_over_the_methods": [-3.4, -2.5], "free_energy_of_reaction_eV": 1.3}}}}], "run_times": ["r²SCAN+rVV10 relaxation of the film alone, in VASP, 3 runs (110 atoms): 232 to 290 s each on 16 vCPUs (AMD EPYC, Intel Xeon).", "a search for the reaction's paths with the learned potential PET-MAD and D3(BJ), 3 runs (113 atoms): 5,085 to 8,994 s each on 8 vCPUs (AMD EPYC, Intel Xeon).", "r²SCAN+rVV10 search for the saddle and its two sides, in VASP, with the learned potential PET-MAD choosing the steps, 3 runs (113 atoms): 1,804 to 2,886 s each on 16 vCPUs (AMD EPYC).", "r²SCAN+rVV10 relaxation of the products, in VASP, with the learned potential PET-MAD choosing the steps, 3 runs (113 atoms): 184 to 358 s each on 16 vCPUs (AMD EPYC, Intel Xeon).", "single points in r²SCAN+rVV10, then rev-vdW-DF2, then r²SCAN, then PBE0-D3(BJ), in VASP, 12 runs (3 to 113 atoms): 158 to 1,806 s each on 16 vCPUs (AMD EPYC, Intel Xeon).", "r²SCAN+rVV10 vibrations of the reacting atoms, by finite differences, in VASP, 12 runs (110 to 113 atoms): 544 to 3,083 s each on 16 vCPUs (AMD EPYC, Intel Xeon).", "r²SCAN+rVV10 single points with no spin, opposed spins and as a triplet, in VASP, 6 runs (113 atoms): 341 to 833 s each on 16 vCPUs (AMD EPYC, Intel Xeon).", "r²SCAN+rVV10 relaxation of the film once the gas is taken out, in VASP, with the learned potential PET-MAD choosing the steps, 3 runs (110 atoms): 241 to 334 s each on 16 vCPUs (AMD EPYC, Intel Xeon).", "r²SCAN+rVV10 relaxation and vibrations of the free gas, in VASP (3 atoms): 507 s on 16 vCPUs (Intel Xeon)."]}